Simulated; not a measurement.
{"formula": "LaAlO3", "space_group": "Cmcm", "property": "point defect", "of": {"defect": "Cl on O's site", "site": ["O", "8f", 0, 0.3118, 0.0911]}, "method": {"name": "HSE06 supercell at one k-point, with the atoms held where r²SCAN left them after a search in PBEsol, and corrected for its size", "program": "VASP 6.6.1, with our DFT code for the band gap and the permittivities, and pydefect 0.10.1 for the correction"}, "notes": ["Only the nearest neighbours are listed, so longer bonds may be left out.", "The remaining notes are on the crystal's structure and ground state.", "The gap in r²SCAN is typically 20 to 30% too narrow, by our tests."], "caution": "Some of these results are doubtful; see the notes after them.", "structure": {"cell": {"a": 12.304, "b": 7.095, "c": 10.177}, "sites": [["La", "4a", 0, 0, 0], ["La", "8e", 0.3292, 0, 0], ["Al", "4c", 0, 0.406, 0.25], ["Al", "8g", 0.1289, 0.7944, 0.25], ["O", "4c", 0, 0.9042, 0.25], ["O", "8f", 0, 0.3118, 0.0911], ["O", "8g", 0.1191, 0.5458, 0.25], ["O", "16h", 0.1773, 0.1565, 0.5936]], "relaxed_in": "r²SCAN", "starting_structure": "a calculated one from the Alexandria database"}, "values": {"host_band_gap_eV": 6.08, "stable_charges": null, "transition_levels": [{"charges": "+1/-1", "above_valence_band_eV": null, "below_conduction_band_eV": null}]}, "ground_state": {"method": "r²SCAN", "program": "our DFT code", "energy_above_hull_meV_per_atom": 50, "magnetic_order": "none"}, "notes_on_the_results": {"notes": ["Charges from +1 to −1 were calculated, in a supercell of 90 atoms whose images lie 10.2 Å apart. There, at one mean-value k-point, away from Γ, VASP relaxed twelve defect structures with PBEsol, and then, with r²SCAN, the best at each charge that the defect held. A relaxation stops, often at its first step in the second functional, once it is predicted to gain under 4 meV more in the first or 8 meV in the second, and that gain is counted. One that runs out of steps may have up to 50 meV left. The size correction (after Kumagai and Oba) uses a static permittivity of 10.8 to 15.0 by axis. Of three sites it is on the one that is lowest at a charge of +1, by 0.64 and 0.70 eV in PBEsol. Its other charges were started only there, and on another site its levels may differ. Of the four sites that O has, only three were calculated.", "VASP then ran HSE06 on four of the defect's structures and on the perfect cell, with the atoms held. Those are the states that were stable in r²SCAN or might become so, and the hybrid hasn't tested any other charge. The valence-band top is the perfect cell's highest level, moved by r²SCAN's step from its k-point to the true top, and the gap of 6.1 eV is HSE06's by our DFT code.", "The study in r²SCAN has these doubts. At a charge of 0 the electron settles on La, whose empty 4f levels r²SCAN puts too low, so that charge's energy and levels aren't settled. Whether a charge more negative than 0 is stable isn't known, since that turns on an energy that this method can't give. The hybrid ran only on its structures, so a level beside a charge of 0 isn't settled here either.", "As the Fermi level rises through the gap, the defect's charge seems to go from +1 to −1. (+1/−1) isn't settled: at a charge of 0, the study in r²SCAN, with self-interaction taken out, traps its electron, and the hybrid binds it less than that study does, and by under 0.6 eV if at all, on a structure from that study. Whatever that state's energy, the charges +1 and −1 cross 5.54 eV above the valence-band top and 0.54 eV below the conduction-band bottom, so the donor level is at least that deep. The charge of −1 may not be stable at all, since the state at a charge of 0 may lie lower.", "Counting from the valence-band top, the study from r²SCAN's energies, in the same gap, has (+1/0) at 5.40 eV; (0/−1) at 5.55 eV. That study's energy at a charge of 0 isn't plain r²SCAN's, whose self-interaction tends to spread a carrier. The trapped electron's energy is taken from its orbital, as calculated in the same structure without that carrier. Not all of that study's levels are settled.", "At a charge of +1, it has 1 Al at 2.13 Å and 3 La at 2.68 to 2.95 Å, where O had 1 Al at 1.75 Å and 3 La at 2.40 to 2.66 Å. At a charge of −1, it has 1 Al at 2.14 Å and 3 La at 2.76 to 3.03 Å, where O had 1 Al at 1.75 Å and 3 La at 2.40 to 2.66 Å, and lies 0.4 Å off the site.", "With self-interaction taken out, the study in r²SCAN traps an electron 0.69 eV from the conduction-band bottom, at a charge of 0. Methods can differ by half an eV or more on such a carrier, even on one structure.", "Much of the conduction-band bottom lies on La, whose 4f levels r²SCAN misplaces, so the defect's levels are less sure than usual.", "These further numbers aren't settled. A state at a charge of 0 isn't counted, since a carrier is bound less than in r²SCAN with its self-interaction taken out. If it is counted, then by HSE06's own states, at +1, 0 and −1, the metastable (+1/0) lies 0.37 eV below the conduction-band bottom.", "HSE06 often makes so wide a gap too narrow, by a few tenths of an eV or, in the widest, by over 2 eV, so levels may lie further from one edge or both than is given, and one just inside the true gap may be missed.", "The remaining notes are on the crystal's structure and ground state.", "The crystal lies 50 meV per atom above another structure of this formula, a measured one (COD 1521190) in space group R-3c."], "on_the_method": {"known_error": "Twenty donors' levels were 0.13 eV from measured ones on average, but the eight deeper than 0.1 eV were 0.3 off and the worst 1.2."}}, "run_times": {"this_property": ["Our DFT code, r²SCAN single point (30 atoms, 24 k-points): 14 s on 4 vCPUs (AMD EPYC).", "Our DFT code, HSE06 single point with band energies (30 atoms, 18 k-points, bands at 1 k-point): 3.4 min on 16 vCPUs (AMD EPYC).", "Our DFT code, r²SCAN single point with band energies (30 atoms, 48 k-points, bands at 4 k-points): 19 s on 4 vCPUs (AMD EPYC).", "Our DFT code, r²SCAN DFPT Γ-point phonons, permittivity and Born charges with their ground state (30 atoms, 24 k-points, further k-points of its own for the field's response): 66 s on 16 vCPUs (AMD EPYC).", "pydefect, finite-size charge corrections, 17 runs: 2 to 7 s each on 4 vCPUs, summing to 46 s.", "Its runs, timed or not, include those on the perfect crystal, and the semilocal search for the defect's structures."]}}